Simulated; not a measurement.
{"material": "amorphous SiO₂ on 4H-SiC", "family": "amorphous insulators on GaN and silicon carbide", "design": {"channel": "4H-SiC", "host": "Si", "guest": null, "share": 0.5, "nitrogen": 0}, "what": "one cell of amorphous SiO₂", "formula": "O78Si39", "method": "Quenched from the melt with the learned potential PET-MAD, which also gave the vibrations, and relaxed with its cell in r²SCAN (our DFT code). The gap with vibrations is from one snapshot, so its difference from the gap at rest is noisy. A gap is at Γ. It passes over one filled level for every 20 anions, and up to as many empty ones that are spread over fewer than ten atoms. The optical permittivity is from r²SCAN in VASP.", "check_against_measurements": {"summary": "Barriers for holes were compared with 18 photoemission values from three groups, mostly of simple oxides on GaN. A change of insulator within one group's values was 0.63 eV off, against 1.03 eV for predicting no change, but among the metal oxides alone it was hardly better than predicting no change. Barriers for electrons failed the same check (1.6 eV off, no better than no change), and oxynitrides, the interface's own dipole and the other properties are unchecked.", "properties": {"barrier for holes": {"bar": "missed, with an error in a change of 0.63 eV, where 0.5 was allowed and predicting no change gives 1.03", "least_change_taken_as_resolved": "0.65 eV"}}, "failed": {"barrier for electrons": "an error in a change of 1.63 eV, against a bar of 0.50 and 1.60 for predicting no change"}}, "caveats": ["The hybrid's gaps of these glasses can miss those of real films by about 2 eV either way. Silica's is 9.9 eV against a measured 8.9 (Afanas'ev and Stesmans, 2000), and MgO's barriers on GaN are 2.3 eV for holes and 0.1 for electrons, against a measured 1.2 and 2.8 (Supardan and colleagues, 2019)."], "caution": "Some of these results are doubtful; see the notes after them.", "quench_ps": 13.8, "partly_crystallised": false, "density_g_cm3": 2.296, "optical_permittivity_zz": 2.184, "gap_ev": {"r2scan": 5.996, "hse06": 7.119, "dielectric_dependent_pbe0": 10.077, "dielectric_dependent_pbe0_with_vibrations": 9.96}, "cations": {"Si": {"anions_around": 4.026, "median_bond_angstrom": 1.62}}, "largest_force_left_ev_angstrom": 0.043, "structure_from_learned_potential": {"lattice_angstrom": [[11.9, 0.0, 0.0], [0.0, 11.9, 0.0], [0.0, 0.0, 11.9]], "sites_fractional": [["O", 0.1138, 0.9223, 0.2539], ["O", 0.9329, 0.3763, 0.0607], ["O", 0.704, 0.5263, 0.5845], ["O", 0.4703, 0.2097, 0.4316], ["Si", 0.3042, 0.887, 0.9607], ["Si", 0.6897, 0.8889, 0.7339], ["Si", 0.5721, 0.5106, 0.5698], ["Si", 0.7172, 0.3545, 0.3329], ["O", 0.0819, 0.2919, 0.4184], ["O", 0.9791, 0.826, 0.6218], ["O", 0.1184, 0.8404, 0.4517], ["Si", 0.3127, 0.1793, 0.1466], ["O", 0.3961, 0.877, 0.7025], ["O", 0.5665, 0.7914, 0.9408], ["Si", 0.7539, 0.3294, 0.8018], ["Si", 0.5544, 0.9261, 0.935], ["Si", 0.4097, 0.5531, 0.7676], ["O", 0.8672, 0.6741, 0.3603], ["O", 0.9872, 0.4878, 0.3643], ["Si", 0.8403, 0.1674, 0.2069], ["O", 0.8042, 0.8252, 0.7657], ["Si", 0.0029, 0.1799, 0.4205], ["O", 0.3406, 0.9017, 0.2507], ["Si", 0.9655, 0.5072, 0.0704], ["O", 0.4212, 0.9545, 0.931], ["O", 0.0961, 0.5224, 0.1074], ["Si", 0.8284, 0.2936, 0.563], ["O", 0.5822, 0.3538, 0.312], ["O", 0.4945, 0.7664, 0.3444], ["O", 0.4261, 0.4299, 0.8232], ["O", 0.251, 0.2402, 0.0431], ["O", 0.6339, 0.964, 0.8314], ["O", 0.4847, 0.7758, 0.1242], ["Si", 0.818, 0.5127, 0.6551], ["O", 0.2884, 0.5449, 0.7014], ["O", 0.6901, 0.0145, 0.4056], ["O", 0.9942, 0.7334, 0.8187], ["O", 0.4794, 0.3665, 0.0258], ["O", 0.0498, 0.2211, 0.9442], ["Si", 0.4335, 0.3096, 0.5205], ["Si", 0.8247, 0.8006, 0.3727], ["Si", 0.4978, 0.3376, 0.8901], ["O", 0.3103, 0.5147, 0.0455], ["Si", 0.6941, 0.9659, 0.2792], ["O", 0.4334, 0.6463, 0.8591], ["O", 0.1378, 0.4799, 0.5369], ["O", 0.5549, 0.9538, 0.2351], ["O", 0.4194, 0.7335, 0.5467], ["Si", 0.1003, 0.4287, 0.4143], ["O", 0.5372, 0.9148, 0.5224], ["Si", 0.1858, 0.5199, 0.0049], ["Si", 0.4978, 0.2473, 0.3021], ["O", 0.9199, 0.1984, 0.5283], ["O", 0.9246, 0.8932, 0.3677], ["O", 0.8884, 0.1674, 0.0809], ["O", 0.4107, 0.4737, 0.225], ["O", 0.5699, 0.1593, 0.2244], ["O", 0.156, 0.6909, 0.6085], ["Si", 0.0549, 0.9324, 0.3762], ["Si", 0.3308, 0.4803, 0.3367], ["O", 0.2297, 0.0975, 0.2161], ["Si", 0.0417, 0.6126, 0.8555], ["O", 0.5426, 0.3775, 0.5652], ["Si", 0.486, 0.8283, 0.6166], ["O", 0.7175, 0.977, 0.6315], ["O", 0.2304, 0.9065, 0.8484], ["O", 0.4084, 0.0928, 0.0995], ["O", 0.2289, 0.9396, 0.062], ["Si", 0.8814, 0.5502, 0.3057], ["O", 0.7452, 0.3011, 0.4549], ["O", 0.7691, 0.2797, 0.2319], ["O", 0.7407, 0.8396, 0.2697], ["Si", 0.4652, 0.706, 0.9886], ["Si", 0.909, 0.7561, 0.7154], ["O", 0.7916, 0.4593, 0.7782], ["O", 0.7646, 0.0527, 0.2063], ["Si", 0.2816, 0.9444, 0.7286], ["O", 0.5058, 0.5656, 0.6722], ["O", 0.3657, 0.2639, 0.6294], ["O", 0.1588, 0.4085, 0.9324], ["O", 0.8722, 0.6358, 0.6625], ["O", 0.9361, 0.1652, 0.3023], ["Si", 0.4599, 0.8369, 0.2357], ["Si", 0.9279, 0.2603, 0.9904], ["Si", 0.1108, 0.8156, 0.5845], ["Si", 0.5322, 0.0616, 0.1385], ["Si", 0.1741, 0.2749, 0.9337], ["Si", 0.4334, 0.4827, 0.0893], ["O", 0.8941, 0.5642, 0.1704], ["O", 0.5992, 0.7961, 0.6871], ["O", 0.5421, 0.5762, 0.4537], ["O", 0.1986, 0.4525, 0.3215], ["Si", 0.3424, 0.2024, 0.7509], ["O", 0.1591, 0.6251, 0.9231], ["O", 0.8395, 0.2692, 0.8882], ["Si", 0.2291, 0.9616, 0.1953], ["O", 0.3783, 0.2601, 0.2351], ["O", 0.3355, 0.761, 0.9919], ["O", 0.5095, 0.5865, 0.0492], ["O", 0.1848, 0.9143, 0.6398], ["O", 0.2289, 0.2434, 0.8144], ["Si", 0.4484, 0.6715, 0.43], ["O", 0.7467, 0.8185, 0.4839], ["O", 0.3191, 0.0736, 0.7202], ["O", 0.6015, 0.0117, 0.0352], ["O", 0.7617, 0.2649, 0.6797], ["Si", 0.1647, 0.5601, 0.646], ["O", 0.951, 0.5598, 0.9447], ["O", 0.7668, 0.4801, 0.3272], ["Si", 0.6724, 0.9319, 0.5125], ["O", 0.0656, 0.0584, 0.4311], ["O", 0.367, 0.3974, 0.4398], ["O", 0.0688, 0.5382, 0.7427], ["O", 0.3387, 0.6101, 0.3796], ["O", 0.8885, 0.4163, 0.5854], ["O", 0.6302, 0.3314, 0.8585], ["O", 0.4439, 0.2197, 0.8428]]}, "structure_after_r2scan": {"lattice_angstrom": [[11.963, -0.108, 0.082], [-0.108, 12.005, -0.166], [0.082, -0.166, 11.802]], "sites_fractional": [["O", 0.1135, 0.9228, 0.2568], ["O", 0.9333, 0.3705, 0.0651], ["O", 0.7034, 0.5311, 0.5826], ["O", 0.4677, 0.2151, 0.4283], ["Si", 0.3077, 0.8924, 0.9604], ["Si", 0.6953, 0.8846, 0.7359], ["Si", 0.5723, 0.5168, 0.5643], ["Si", 0.7177, 0.3519, 0.3325], ["O", 0.076, 0.2931, 0.4127], ["O", 0.9845, 0.8225, 0.6327], ["O", 0.1128, 0.8422, 0.4541], ["Si", 0.3143, 0.177, 0.1467], ["O", 0.3992, 0.876, 0.7106], ["O", 0.5655, 0.792, 0.9438], ["Si", 0.7533, 0.3312, 0.8014], ["Si", 0.5575, 0.9252, 0.9372], ["Si", 0.41, 0.5522, 0.7634], ["O", 0.8663, 0.6741, 0.359], ["O", 0.9901, 0.4916, 0.3635], ["Si", 0.8393, 0.1637, 0.2027], ["O", 0.8052, 0.8189, 0.7694], ["Si", 0.9992, 0.1792, 0.4156], ["O", 0.3385, 0.9115, 0.2663], ["Si", 0.9651, 0.501, 0.0717], ["O", 0.4268, 0.9568, 0.9317], ["O", 0.0945, 0.5186, 0.1084], ["Si", 0.823, 0.2919, 0.5595], ["O", 0.5844, 0.3569, 0.3085], ["O", 0.4904, 0.7669, 0.3417], ["O", 0.4302, 0.4285, 0.8102], ["O", 0.2519, 0.2306, 0.0417], ["O", 0.6406, 0.961, 0.8351], ["O", 0.4641, 0.7891, 0.1219], ["Si", 0.8153, 0.5123, 0.6523], ["O", 0.2882, 0.546, 0.6996], ["O", 0.6941, 0.0106, 0.409], ["O", 0.9913, 0.7259, 0.8276], ["O", 0.4743, 0.3787, 0.0196], ["O", 0.0493, 0.2214, 0.943], ["Si", 0.4311, 0.3147, 0.5187], ["Si", 0.8223, 0.7987, 0.3695], ["Si", 0.4971, 0.3428, 0.8848], ["O", 0.3085, 0.5266, 0.053], ["Si", 0.6946, 0.9628, 0.28], ["O", 0.4363, 0.6393, 0.8617], ["O", 0.1386, 0.4781, 0.5343], ["O", 0.5547, 0.954, 0.2396], ["O", 0.4211, 0.7363, 0.5478], ["Si", 0.0989, 0.4281, 0.4105], ["O", 0.5404, 0.9171, 0.5297], ["Si", 0.1867, 0.5182, 0.0069], ["Si", 0.4983, 0.2515, 0.2994], ["O", 0.9136, 0.1987, 0.5226], ["O", 0.9221, 0.8917, 0.369], ["O", 0.8822, 0.1634, 0.073], ["O", 0.4122, 0.4755, 0.2262], ["O", 0.571, 0.1599, 0.227], ["O", 0.1568, 0.6887, 0.605], ["Si", 0.0516, 0.9324, 0.3794], ["Si", 0.3298, 0.4802, 0.3376], ["O", 0.2308, 0.1004, 0.2214], ["Si", 0.0411, 0.6069, 0.8579], ["O", 0.5406, 0.3848, 0.5601], ["Si", 0.4885, 0.8294, 0.6211], ["O", 0.7267, 0.971, 0.6346], ["O", 0.2334, 0.9242, 0.8527], ["O", 0.4103, 0.089, 0.1045], ["O", 0.2369, 0.9378, 0.0697], ["Si", 0.8829, 0.5489, 0.3076], ["O", 0.7382, 0.2963, 0.4536], ["O", 0.7711, 0.2757, 0.2313], ["O", 0.7407, 0.838, 0.2666], ["Si", 0.4599, 0.7099, 0.9876], ["Si", 0.9115, 0.7509, 0.722], ["O", 0.7885, 0.4602, 0.7757], ["O", 0.762, 0.0504, 0.2061], ["Si", 0.287, 0.9474, 0.7291], ["O", 0.5038, 0.5728, 0.6666], ["O", 0.3641, 0.2678, 0.6278], ["O", 0.1715, 0.4026, 0.9354], ["O", 0.8759, 0.6323, 0.6624], ["O", 0.9375, 0.1604, 0.2945], ["Si", 0.4528, 0.8434, 0.2411], ["Si", 0.9262, 0.2579, 0.9875], ["Si", 0.113, 0.8128, 0.5863], ["Si", 0.5329, 0.0597, 0.1432], ["Si", 0.1762, 0.2692, 0.9346], ["Si", 0.4314, 0.492, 0.0901], ["O", 0.8926, 0.56, 0.1712], ["O", 0.6007, 0.7953, 0.688], ["O", 0.5442, 0.5817, 0.4489], ["O", 0.1994, 0.449, 0.3181], ["Si", 0.3434, 0.2023, 0.7467], ["O", 0.1577, 0.6192, 0.9251], ["O", 0.8409, 0.2743, 0.8847], ["Si", 0.2305, 0.9647, 0.2034], ["O", 0.3818, 0.2636, 0.2303], ["O", 0.3322, 0.7642, 0.9751], ["O", 0.5059, 0.5986, 0.056], ["O", 0.1925, 0.9083, 0.6412], ["O", 0.2283, 0.234, 0.8128], ["Si", 0.4486, 0.6728, 0.4293], ["O", 0.7419, 0.8143, 0.481], ["O", 0.328, 0.0736, 0.7093], ["O", 0.6042, 0.0097, 0.0399], ["O", 0.7581, 0.2642, 0.6781], ["Si", 0.166, 0.5603, 0.6437], ["O", 0.9517, 0.5483, 0.9447], ["O", 0.7714, 0.4755, 0.333], ["Si", 0.6754, 0.9294, 0.5152], ["O", 0.0605, 0.0602, 0.4316], ["O", 0.3642, 0.3997, 0.4402], ["O", 0.0698, 0.5367, 0.7408], ["O", 0.3375, 0.609, 0.3844], ["O", 0.8826, 0.4153, 0.5799], ["O", 0.6304, 0.333, 0.8603], ["O", 0.4427, 0.2236, 0.8396]]}, "notes_on_the_results": {"known_limit": "Against 12 measured cases on GaN and SiC, ten of this method's conduction edges were within about 0.8 eV, as often high as low. MgO's was about 3 eV too low, and that of an oxide of Al and Ti 1.5 eV too high. So a change in the barrier for electrons between insulators was no better than predicting none. "}, "run_times": ["r²SCAN and HSE06 on the channel's crystal in our DFT code (8 atoms): 8 s on 16 vCPUs (Intel Xeon).", "melt, quench and vibrations of the glass with PET-MAD, 6 runs (117 atoms): 2,438 to 2,602 s each on 4 vCPUs (AMD EPYC).", "r²SCAN relaxation of the glass in our DFT code, 6 runs (117 atoms): 114 to 294 s each on 16 vCPUs (AMD EPYC, Intel Xeon).", "levels of the glass in our DFT code, once with HSE06 and twice with dielectric-dependent PBE0, 6 runs (117 atoms): 205 to 374 s each on 16 vCPUs (AMD EPYC, Intel Xeon).", "melt and quench of the insulator on the channel with PET-MAD, 10 runs (288 atoms): 740 to 2,058 s each on 16 vCPUs (AMD EPYC, Intel Xeon).", "r²SCAN relaxation of the stack in our DFT code, 10 runs (384 atoms): 130 to 495 s each on 16 vCPUs (AMD EPYC, Intel Xeon)."]}